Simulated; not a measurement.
{"formula": "Ca2Pt4GeSi3", "space_group": "P-4m2", "property": "relaxed structure and formation energy", "method": {"name": "r²SCAN", "program": "our DFT code", "known_error": "On alloys and other crystals with few anions or none in our tests, it missed measured formation enthalpies by 0.05 eV per atom and volumes by 1.5% on average. Its competing phases and elements may have used any of our builds. Put on one zero, their energies agreed within 0.13 meV per atom in nine of ten, but about one magnetic run in fifty ended in another state."}, "notes": ["A learned potential took the relaxation's first steps, and DFT finished it. No distortion of lower symmetry was looked for, except any that an order of spins or orbitals brings, so the crystal may be unstable against one.", "The values with spin–orbit coupling rest on a further run, with no atom moved. All the others leave it out. In our tests on six compounds, our DFT code and VASP differed by 0.01 eV per atom on average in the coupling's effect on the formation energy.", "The hull is built from a list of measured and predicted phases of these elements, in the same method. Most of those were relaxed by a learned potential and then loosely by DFT, which in a few left the potential's cell as it was.", "In our tests the cohesive energies of 22 transition metals missed by 0.4 eV per atom on average, and a compound carries its elements' errors in proportion.", "The states at the Fermi level are averaged over about 0.1 eV.", "A label such as Pt1 counts that element's sites, in the structure's order.", "The formation energy is relative to fcc Ca, fcc Pt, diamond Ge and diamond Si.", "Our list of phases has no other structure of this formula, so none was compared."], "values": {"formation_energy_eV_per_atom": -0.964, "energy_above_hull_meV_per_atom": 8, "cohesive_energy_eV_per_atom": 5.44, "band_gap_eV": 0.0, "states_at_fermi_level_per_eV_per_atom": 0.39, "unenhanced_sommerfeld_coefficient_mJ_per_K2_per_mol_of_atoms": 0.91, "density_g_per_cm3": 9.54, "volume_Å3_per_atom": 17.71, "magnetic_order": "none", "formation_energy_with_spin_orbit_eV_per_atom": -0.95, "band_gap_with_spin_orbit_eV": 0.0, "states_at_fermi_level_with_spin_orbit_per_eV_per_atom": 0.4, "dimensions_of_bonding": 3, "is_polar": false, "nearest_neighbours_Å": {"Pt–Si": 2.39, "Pt–Ge": 2.48, "Ca–Pt": 3.2}, "neighbours": {"Ca": "8 Pt (4 at 3.20 and 4 at 3.28 Å), 6 Si (4 at 3.23 and 2 at 3.24 Å) and 2 Ge at 3.24 Å [1 more Si at 3.78 Å]", "Pt1 and Pt2": "4 Si at 2.46 Å, 4 Pt at 2.99 Å and 4 Ca at 3.28 Å", "Pt3": "3 Si (1 at 2.39 and 2 at 2.48 Å), 2 Ge at 2.48 Å and 4 Ca at 3.20 Å", "Ge": "4 Pt at 2.48 Å, 4 Si at 2.99 Å and 4 Ca at 3.24 Å", "Si1": "4 Pt at 2.48 Å, 4 Ge at 2.99 Å and 4 Ca at 3.24 Å [distorted cuboctahedron]", "Si2": "5 Pt (1 at 2.39 and 4 at 2.46 Å) and 4 Ca at 3.23 Å [1 more Ca at 3.78 Å]"}, "shortest_distances_of_other_pairs_Å": {"Si–Si": 3.92}, "lowest_mixture_of_other_formulas": [{"formula": "CaPt2Si2", "space_group": "P4/nmm", "share_of_atoms": 0.5, "formation_energy_eV_per_atom": -1.013, "structure_is_by_analogy": true}, {"formula": "CaPt2GeSi", "space_group": "P4/nmm", "share_of_atoms": 0.5, "formation_energy_eV_per_atom": -0.931, "structure_is_from": "OQMD"}], "energy_above_that_mixture_meV_per_atom": 8}, "structure": {"cell": {"a": 4.223, "c": 9.932}, "sites": [["Ca", "2g", 0, 0.5, 0.2528], ["Pt", "1a", 0, 0, 0], ["Pt", "1b", 0.5, 0.5, 0], ["Pt", "2g", 0, 0.5, 0.6313], ["Ge", "1c", 0.5, 0.5, 0.5], ["Si", "1d", 0, 0, 0.5], ["Si", "2g", 0, 0.5, 0.872]], "relaxed_in": "r²SCAN", "before_relaxation": {"source": "a calculated one from the Alexandria database", "space_group": "P-4m2", "cell": {"a": 4.235, "c": 10.094}, "sites": [["Ca", "2g", 0, 0.5, 0.2523], ["Pt", "1a", 0, 0, 0], ["Pt", "1b", 0.5, 0.5, 0], ["Pt", "2g", 0, 0.5, 0.6336], ["Ge", "1c", 0.5, 0.5, 0.5], ["Si", "1d", 0, 0, 0.5], ["Si", "2g", 0, 0.5, 0.8716]]}}, "notes_on_the_results": {"notes": ["No lower state came from starting with parallel or opposed spins."]}, "run_times": {"relaxation_and_ground_state": ["The learned potential PET-MAD, first guess at the structure, which DFT may not use (10 atoms): 12 s on 4 vCPUs (AMD EPYC).", "Our DFT code, r²SCAN single point, 9 runs (10 atoms): from 11 s (196 k-points, light settings) to 27 s (196 k-points, spin-polarised, light settings) on 4 vCPUs (AMD EPYC), summing to 2.6 min.", "Our DFT code, r²SCAN single point, 3 runs (20 atoms, spin-polarised, light settings): from 15 s (98 k-points) to 27 s (128 k-points) on 16 vCPUs (AMD EPYC), summing to 60 s.", "Our DFT code, r²SCAN relaxation (10 atoms, 216 k-points, 6 steps): 32 s on 4 vCPUs (AMD EPYC).", "Our DFT code, r²SCAN relaxation (10 atoms, 486 k-points, 4 steps): 9 s on 16 vCPUs (AMD EPYC).", "Our DFT code, r²SCAN single point with band energies (10 atoms, 256 k-points, bands at 126 k-points): 16 s on 16 vCPUs (AMD EPYC).", "Our DFT code, r²SCAN single point with density of states (10 atoms, 147 k-points, 1,176-point k-mesh for the density of states): 21 s on 4 vCPUs (AMD EPYC).", "Our DFT code, r²SCAN+SOC single point with density of states (10 atoms, 147 k-points, 1,176-point k-mesh for the density of states): 34 s on 16 vCPUs (AMD EPYC).", "Together these used 47 vCPU-minutes."]}}